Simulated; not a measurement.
{"formula": "YBiO2Se", "space_group": "P2_1/m", "property": "elastic stiffness", "method": {"name": "r²SCAN, from the stresses under strains of about 1% with the atoms relaxed, at 0 K", "program": "dft", "known_error": "In our tests of r²SCAN on semiconductors and insulators without moments, the bulk modulus was typically 6% from the measured one (167 crystals), and the shear modulus 4%, mostly too high (57)."}, "notes": ["The constants are the independent ones, in Voigt's notation, with x along a and y in the plane of a and b.", "The first three moduli are a polycrystal's, as Hill's means of Reuss's and Voigt's bounds, and they give the sound speeds and the Debye temperature. The hydrostatic bulk modulus is a single crystal's, in the limit of zero pressure. The minimum conductivity is Cahill's estimate of what vibrations alone would carry in the same solid fully disordered, at high temperature, and isn't the crystal's.", "An elastically stable crystal can still have unstable vibrations.", "The values leave out spin–orbit coupling.", "The remaining notes are on the crystal's structure and ground state.", "Without spin–orbit coupling, the gap in r²SCAN of a compound of Pb, Bi or Po can be far wider than the real one, as it is in PbTe and Bi₂Te₃.", "With spin–orbit coupling a gap in r²SCAN is usually too narrow, so it needn't be nearer the real one than the gap without."], "caution": "Some of these results are doubtful; see the notes after them.", "structure": {"cell": {"a": 6.527, "b": 3.996, "c": 7.701, "beta": 105.68}, "sites": [["Y", "2e", 0.184, 0.25, 0.4258], ["Bi", "2e", 0.1883, 0.25, 0.9098], ["O", "2e", 0.9809, 0.25, 0.6267], ["O", "2e", 0.9965, 0.25, 0.1214], ["Se", "2e", 0.5572, 0.25, 0.2901]], "relaxed_in": "r²SCAN", "starting_structure": "a calculated one from the Alexandria database"}, "values": {"bulk_modulus_GPa": 87.7, "shear_modulus_GPa": 30.5, "young_modulus_GPa": 81.9, "poisson_ratio": 0.34, "elastically_stable": true, "elastic_constants_GPa": {"C11": 132, "C12": 57.4, "C13": 55.6, "C22": 151, "C23": 69.5, "C33": 154, "C44": 52.8, "C55": 42.5, "C66": 15.1, "C15": -7.5, "C25": -8.6, "C35": -10.4, "C46": -19.1}, "density_g_per_cm3": 7.02, "hydrostatic_bulk_modulus_GPa": 86.3, "bulk_modulus_bounds_GPa": [86.3, 89.1], "shear_modulus_bounds_GPa": [21.9, 39.0], "universal_anisotropy_index": 3.9, "bulk_over_shear_modulus": 2.88, "young_moduli_along_x_y_z_GPa": [103, 110, 114], "linear_compressibilities_along_x_y_z_per_TPa": [4.84, 3.36, 3.38], "longitudinal_sound_speed_km_per_s": 4.27, "transverse_sound_speed_km_per_s": 2.08, "mean_sound_speed_km_per_s": 2.34, "debye_temperature_K": 260, "minimum_lattice_thermal_conductivity_W_per_m_K": 0.65}, "ground_state": {"method": "r²SCAN", "program": "dft", "energy_above_hull_meV_per_atom": 82, "magnetic_order": "none"}, "notes_on_the_results": {"notes": ["The crystal is so anisotropic that its polycrystal's shear modulus, and what follows from that, is only a rough guide."]}, "run_times": {"this_property": ["r²SCAN relaxation in a fixed cell for the elastic constants, 9 runs (10 atoms, 96 k-points): from 7 s (1 step) to 33 s (6 steps) on 16 vCPUs, summing to 2.8 min."]}}